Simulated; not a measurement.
{"formula": "Na2TiSi4O11·2H2O", "space_group": "P42_12", "property": "refractive index and optical absorption", "method": {"name": "r²SCAN by independent particles, moved to HSE06's gap, without excitons, local fields, phonons or spin–orbit coupling", "program": "dft", "known_error": "In our tests on 54 crystals with direct gaps over 1.2 eV, it missed the refractive index measured below the gap by 3% on average, while Abbe numbers were about a quarter too high, and absorption near the edge was often only half the measured."}, "notes": ["The onsets share the error of HSE06's gap. In our tests on 35 oxides of early transition metals to which it gave over 4 eV, HSE06's gap was always wider than the measured one, mostly an edge of absorption, by 1.0 eV on average.", "Coordinates of k are in the reciprocal axes of the conventional cell.", "The remaining notes are on the crystal's structure and ground state.", "A real form can lie above another if it is made at high pressure or temperature. DFT can also misrank two forms, as r²SCAN puts rutile above anatase, and hcp Co above bcc.", "In a wide-gap oxide of Ti, V, Nb, Ta, Mo or W, the gap in r²SCAN is typically 0 to 15% below the measured edge of absorption, by our tests."], "values": {"refractive_index_at_long_wavelengths": 1.55, "electronic_permittivity": 2.4, "refractive_index_at_589_nm": 1.56, "refractive_index_at_589_nm_by_polarisation": {"across c": 1.55, "along c": 1.58}, "birefringence_at_long_wavelengths": 0.025, "birefringence_at_589_nm": 0.027, "abbe_number": 56, "onset_of_direct_absorption_at_1_per_μm_eV": 6.26, "onset_above_band_gap_eV": 0.02, "onset_of_direct_absorption_at_10_per_μm_eV": 6.32, "direct_absorption_at_589_nm_per_μm": 0, "efficiency_of_an_ideal_solar_cell_0.5_μm_thick_by_direct_absorption_percent": 0.0}, "structure": {"cell": {"a": 7.354, "c": 10.679}, "sites": [["Na", "4d", 0, 0, 0.1672], ["Ti", "2c", 0, 0.5, 0.218], ["H", "8g", 0.1284, 0.2791, 0.0128], ["Si", "8g", 0.1792, 0.7424, 0.6458], ["O", "2c", 0, 0.5, 0.0572], ["O", "4e", 0.1493, 0.1493, 0], ["O", "4f", 0.2868, 0.2868, 0.5], ["O", "8g", 0.0383, 0.2481, 0.675], ["O", "8g", 0.1131, 0.7311, 0.2619]], "relaxed_in": "r²SCAN", "starting_structure": "a measured one from the Crystallography Open Database"}, "ground_state": {"method": "r²SCAN", "program": "dft", "energy_above_hull_meV_per_atom": 11, "magnetic_order": "none"}, "notes_on_the_results": {"notes": ["Every transition is moved up by 1.44 eV, which makes the least direct gap 6.26 eV, as in HSE06. That is also its band gap, to within 0.02 eV.", "The transition across r²SCAN's least direct gap, at a point near k = (0.35, 0.35, 0), is weak: its Kane energy 2|p|²/m is 0.06 eV, as a mean over polarisations (0.09 across c and 0.00 along c). That is summed over the 2 transitions within about 0.03 eV of the lowest. The first transition at that point whose mean Kane energy is 1 eV or more lies 0.76 eV higher. But absorption is strong just above that gap, so the transition across the least direct gap doesn't describe the edge.", "Some polarisation reaches 1 per μm at 6.26 eV, and at 6.59 eV all of them do, a spread of 0.33 eV. By axis, it is first reached at 6.26 eV across c and 6.59 eV along c.", "Up to 13 eV, the mean ε₂, smoothed, has peaks of 1.7 at 7.2 eV, 2.1 at 9.2 eV and 2.4 at 11.9 eV.", "The remaining notes are on the crystal's structure and ground state.", "The crystal lies 11 meV per atom above another structure of this formula, a measured one (COD 9001637) in space group P2_1/c."]}, "run_times": {"this_property": ["HSE06 single point with band energies (48 atoms, 8 k-points, bands at 6 k-points): 88 s on 16 vCPUs (AMD EPYC).", "r²SCAN single point with independent-particle optics (48 atoms, 36 k-points, 140 empty bands): 15 min on 4 vCPUs (AMD EPYC).", "r²SCAN single point with independent-particle optics (48 atoms, 36 k-points, 1 k-point for the optics, 95 empty bands): 33 s on 16 vCPUs (AMD EPYC).", "Together these used 93 vCPU-minutes."]}}